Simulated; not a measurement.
{"material": "amorphous SiO₂/largely crystalline HfO₂ with an oxide layer of 75% Y and 25% Tl", "family": "dipole layers between amorphous silica and largely crystalline hafnia", "design": {"dopant": "Tl", "codopant": "Y", "share": 75}, "added_cations_1e14_per_cm2": {"Tl": 1.81, "Y": 5.44}, "method": "Learned potentials made this structure. NEP89 quenched the two films, and PET-MAD relaxed them, and then, with every mass set to 25 u, melted the middle of the stack at 5000 K, held it at 3200 K for 4.5 ps, cooled it to 1400 K in 9 ps and then to 100 K, and relaxed it. r²SCAN at 500 eV (PAW, Γ point, dipole correction) then relaxed it for up to 12 steps, towards 0.12 eV/Å. Atoms tagged 0 stayed where the potentials put them, and those tagged 2 moved as one body. The undoped stacks' and crystalline oxides' values were calculated beforehand in the DFT code, with the same PAW files. A threshold shift is the vacuum step of a blank, which is the same stack with a layer of HfO₂, less this stack's.", "check_against_measurements": "This method missed its check: for six elements, differences between mean shifts were 0.32 V off, where 0.25 was allowed and predicting no change gives 0.44. That supports a large change's direction, and not its size. The other quantities are unchecked. No measured shift was compared for Tl. Measured with Y alone, in other stacks: −0.14 V for 0.1 nm of its oxide, and −0.22 V for 0.7 nm (Zheng et al., IEEE Transactions on Electron Devices, 2022).", "limits": "There is no silicon channel, gate metal or fixed charge, and the layer was put at the interface by hand. The potentials have no explicit long-range electrostatics. PET-MAD's energies favour large dipoles more than r²SCAN's do, so it probably exaggerates differences between layers. The slab's free faces can set its gap. The melt's height is fixed by an assumed volume for each oxide, which the added thickness mostly repeats.", "note": "This is one small glass. Its step scatters from glass to glass by 0.6 to 1.2 V, depending on the layer, so only the mean of many is a prediction. A state's shares are as the DFT code divides it among the atoms, and another division would give other shares.", "zero_of_the_shifts": "The blank only adds HfO₂ to HfO₂, which should shift nothing, yet its vacuum step lies 0.26 ± 0.05 V from that of the stack with no layer, for an unknown cause. So the zero of these shifts is unsure by about that much, and those from the blank were mostly more negative than the measured ones.", "threshold_shift_of_all_cells_V": {"mean": -0.614, "standard_error": 0.071, "cells": 126, "mean_from_the_stack_with_no_layer": -0.345}, "r2SCAN": {"vacuum_step_hafnia_less_silica_eV": -0.603, "slab_gap_eV": 4.091, "highest_filled_state_shares": {"O": 0.84, "Si": 0.01, "Hf": 0.03, "Y": 0.01, "Tl": 0.11}, "lowest_empty_state_shares": {"O": 0.39, "Si": 0.0, "Hf": 0.44, "Y": 0.01, "Tl": 0.16}, "threshold_shift_V": -0.793, "largest_force_left_eV_per_angstrom": 0.096, "dopants": {"Tl": {"effective_coordination_number": 4.01, "oxygen_bond_angstrom": 2.718, "share_of_its_oxygens_on_Si": 0.3, "share_of_its_oxygens_on_Hf": 0.9}, "Y": {"effective_coordination_number": 5.35, "oxygen_bond_angstrom": 2.273, "share_of_its_oxygens_on_Si": 0.42, "share_of_its_oxygens_on_Hf": 0.69}}, "Si_O_Si_bridges": 40, "oxygens_on_one_Si": 16, "O_O_bonds": 0}, "structure_from_the_learned_potentials": {"cell_angstrom": [10.5, 10.5, 29.0], "elements": "O O Si O Si O O O O O Si Si O O O O O O O Si O O Si O O O O O Si O O O O Si O Si O Si O O Si O O O Si O O O Si O Si Si Si Si Si O O O O O O O O O Si Si Si Si O Si O Si O O O Hf O O O O O O O Hf Hf O O O O O Hf Hf O O O O O O Hf Hf O O Hf O Hf O O Hf Hf O Hf Hf O O Hf O Hf O O Hf O O O O O O Hf O Hf O O Hf O O O Hf O Hf Hf O O Hf Hf O O O Y O O Tl Y O O Y O Y Tl O Y O Y O", "tags": "111011001000011111000100110010101011101010011011010000000011000001111111212212121112222111212211112111111221122112221222212122221122111211222112111111111111111111", "positions_angstrom": [[0.805, 3.528, 11.825], [10.37, 3.776, 9.188], [1.077, 0.601, 8.996], [2.556, 7.418, 8.579], [2.479, 1.452, 15.7], [7.742, 2.19, 13.204], [2.048, 0.667, 7.752], [3.734, 3.728, 5.818], [1.37, 9.652, 9.65], [0.396, 8.59, 7.534], [4.088, 7.032, 8.229], [5.14, 9.681, 6.7], [4.251, 5.845, 7.141], [2.63, 2.854, 14.923], [4.402, 7.935, 14.6], [7.68, 4.812, 12.383], [0.314, 7.399, 9.948], [1.179, 6.125, 12.291], [7.866, 5.01, 7.429], [4.957, 4.532, 6.503], [5.914, 10.472, 7.901], [9.266, 2.057, 10.561], [1.022, 4.642, 8.392], [4.654, 8.32, 7.439], [10.101, 0.884, 8.365], [6.201, 8.901, 10.0], [7.579, 8.41, 7.73], [7.849, 2.363, 8.169], [0.368, 9.973, 14.31], [9.134, 9.117, 5.658], [1.65, 0.316, 14.928], [1.551, 3.405, 7.48], [7.314, 4.238, 9.814], [1.189, 8.236, 8.882], [3.98, 0.866, 16.169], [0.629, 6.059, 10.792], [9.852, 0.457, 13.474], [7.139, 3.821, 8.249], [5.554, 7.493, 12.188], [9.204, 5.132, 5.286], [0.226, 2.832, 10.514], [6.347, 9.361, 5.624], [3.873, 10.435, 6.026], [1.687, 5.28, 9.742], [5.583, 1.252, 15.988], [7.524, 7.031, 5.543], [7.389, 6.707, 10.51], [7.982, 0.066, 9.471], [2.306, 0.413, 6.168], [1.372, 1.736, 10.098], [7.704, 5.474, 5.881], [7.001, 9.549, 8.724], [0.225, 5.644, 5.674], [2.143, 3.384, 5.938], [7.676, 8.526, 6.104], [5.615, 3.677, 7.72], [6.231, 4.824, 5.474], [2.024, 1.841, 5.435], [4.862, 6.714, 9.626], [10.178, 2.988, 14.195], [0.423, 7.21, 5.218], [0.58, 5.734, 7.268], [1.295, 9.807, 5.503], [1.266, 4.502, 5.109], [0.193, 8.676, 5.943], [5.957, 7.428, 10.615], [7.986, 5.26, 10.87], [8.781, 1.428, 9.126], [9.605, 5.447, 11.018], [9.119, 1.813, 14.008], [6.205, 10.497, 15.196], [5.057, 6.813, 13.624], [9.142, 6.908, 22.056], [5.525, 9.438, 18.566], [7.392, 9.66, 23.83], [5.645, 8.372, 23.45], [5.256, 6.744, 18.033], [2.147, 4.388, 21.866], [7.816, 8.412, 19.809], [3.896, 1.978, 23.888], [9.361, 6.526, 15.19], [9.847, 3.609, 16.98], [0.075, 8.337, 19.227], [9.149, 3.129, 23.454], [0.394, 0.544, 22.355], [5.65, 4.38, 21.869], [0.398, 1.978, 23.883], [6.771, 4.514, 17.456], [0.529, 0.325, 20.176], [3.654, 7.986, 19.922], [9.143, 8.372, 23.448], [7.991, 3.078, 16.648], [3.89, 9.662, 23.824], [7.394, 7.22, 23.876], [4.795, 2.592, 19.035], [7.991, 4.296, 15.1], [3.865, 0.43, 20.267], [2.206, 7.82, 16.219], [7.394, 5.789, 22.35], [8.012, 9.929, 16.125], [7.499, 0.661, 20.23], [0.261, 5.852, 20.271], [5.692, 0.783, 19.37], [2.516, 9.946, 18.179], [1.268, 4.035, 16.49], [3.891, 7.222, 23.876], [3.894, 4.417, 23.822], [1.946, 5.036, 19.477], [9.175, 9.949, 19.698], [0.39, 9.663, 23.82], [3.893, 5.791, 22.35], [7.616, 6.211, 16.105], [7.205, 5.972, 20.201], [7.398, 1.976, 23.891], [3.895, 0.544, 22.362], [0.396, 4.419, 23.817], [6.436, 3.76, 13.652], [5.648, 9.63, 21.871], [2.145, 6.91, 22.052], [5.649, 3.126, 23.456], [2.147, 1.658, 22.068], [1.34, 5.164, 14.802], [5.644, 6.904, 22.06], [3.17, 4.313, 17.708], [2.142, 9.634, 21.866], [9.146, 4.383, 21.866], [2.147, 3.13, 23.452], [5.647, 1.655, 22.074], [2.032, 9.092, 19.818], [7.166, 8.138, 16.14], [9.145, 1.659, 22.07], [7.396, 0.541, 22.363], [1.077, 5.662, 17.724], [1.687, 1.98, 17.012], [6.152, 5.882, 14.403], [2.143, 8.374, 23.445], [3.918, 5.352, 20.094], [5.669, 7.726, 19.707], [0.393, 5.793, 22.344], [7.399, 4.416, 23.824], [9.138, 9.634, 21.869], [8.971, 6.759, 19.685], [4.945, 4.579, 18.519], [0.395, 7.223, 23.872], [1.2, 3.28, 19.471], [9.91, 9.374, 15.529], [0.161, 7.504, 16.836], [4.788, 3.264, 12.765], [3.793, 5.868, 13.231], [9.2, 3.15, 19.708], [2.701, 3.967, 13.046], [6.465, 1.303, 17.402], [8.79, 10.3, 17.853], [4.136, 8.562, 16.82], [8.555, 1.405, 15.521], [9.852, 5.007, 13.574], [6.033, 0.435, 12.417], [5.912, 2.702, 15.383], [2.213, 7.218, 14.1], [0.96, 8.796, 13.449], [2.486, 1.656, 19.032], [8.799, 6.501, 17.776]]}, "structure_after_r2SCAN": {"cell_angstrom": [10.5, 10.5, 29.0], "elements": "O O Si O Si O O O O O Si Si O O O O O O O Si O O Si O O O O O Si O O O O Si O Si O Si O O Si O O O Si O O O Si O Si Si Si Si Si O O O O O O O O O Si Si Si Si O Si O Si O O O Hf O O O O O O O Hf Hf O O O O O Hf Hf O O O O O O Hf Hf O O Hf O Hf O O Hf Hf O Hf Hf O O Hf O Hf O O Hf O O O O O O Hf O Hf O O Hf O O O Hf O Hf Hf O O Hf Hf O O O Y O O Tl Y O O Y O Y Tl O Y O Y O", "tags": "111011001000011111000100110010101011101010011011010000000011000001111111212212121112222111212211112111111221122112221222212122221122111211222112111111111111111111", "positions_angstrom": [[0.671, 3.569, 11.75], [10.333, 3.776, 9.126], [1.063, 0.594, 8.988], [2.556, 7.418, 8.579], [2.088, 1.426, 15.467], [7.334, 2.18, 12.962], [2.048, 0.667, 7.752], [3.734, 3.728, 5.818], [1.375, 9.652, 9.653], [0.396, 8.59, 7.534], [4.088, 7.032, 8.229], [5.14, 9.681, 6.7], [4.251, 5.845, 7.141], [2.275, 2.824, 14.704], [4.065, 7.967, 14.51], [7.484, 4.876, 12.324], [0.25, 7.397, 9.884], [0.958, 6.123, 12.244], [7.866, 5.01, 7.429], [4.957, 4.532, 6.503], [5.914, 10.472, 7.901], [9.22, 2.055, 10.527], [1.022, 4.642, 8.392], [4.654, 8.32, 7.439], [10.093, 0.871, 8.343], [6.138, 8.946, 9.975], [7.579, 8.41, 7.73], [7.849, 2.363, 8.169], [-0.053, 9.955, 14.087], [9.134, 9.117, 5.658], [1.216, 0.316, 14.708], [1.551, 3.405, 7.48], [7.206, 4.249, 9.8], [1.189, 8.236, 8.882], [3.589, 0.81, 15.899], [0.486, 6.05, 10.736], [9.436, 0.418, 13.224], [7.139, 3.821, 8.249], [5.403, 7.581, 12.158], [9.204, 5.132, 5.286], [0.158, 2.835, 10.456], [6.347, 9.361, 5.624], [3.873, 10.435, 6.026], [1.631, 5.287, 9.753], [5.187, 1.221, 15.723], [7.524, 7.031, 5.543], [7.302, 6.77, 10.493], [8.001, 0.036, 9.461], [2.306, 0.413, 6.168], [1.329, 1.747, 10.077], [7.704, 5.474, 5.881], [7.001, 9.549, 8.724], [0.225, 5.644, 5.674], [2.143, 3.384, 5.938], [7.676, 8.526, 6.104], [5.615, 3.677, 7.72], [6.231, 4.824, 5.474], [2.024, 1.841, 5.435], [4.83, 6.716, 9.627], [9.771, 2.959, 13.925], [0.423, 7.21, 5.218], [0.58, 5.734, 7.268], [1.295, 9.807, 5.503], [1.266, 4.502, 5.109], [0.193, 8.676, 5.943], [5.876, 7.493, 10.614], [7.849, 5.304, 10.828], [8.764, 1.403, 9.108], [9.461, 5.444, 10.907], [8.716, 1.784, 13.753], [5.837, 10.514, 14.876], [4.76, 6.884, 13.521], [8.684, 6.829, 21.831], [5.087, 9.375, 18.381], [6.935, 9.582, 23.604], [5.188, 8.293, 23.225], [4.878, 6.687, 17.833], [1.689, 4.309, 21.641], [7.367, 8.364, 19.59], [3.439, 1.899, 23.663], [8.978, 6.509, 15.041], [9.48, 3.574, 16.765], [-0.386, 8.292, 19.026], [8.691, 3.05, 23.229], [-0.064, 0.465, 22.13], [5.193, 4.301, 21.644], [-0.06, 1.899, 23.658], [6.376, 4.427, 17.277], [0.079, 0.292, 19.952], [3.172, 7.917, 19.631], [8.686, 8.294, 23.223], [7.63, 3.025, 16.455], [3.432, 9.583, 23.599], [6.936, 7.141, 23.651], [4.324, 2.517, 18.764], [7.633, 4.279, 14.947], [3.415, 0.354, 20.05], [1.77, 7.829, 16.063], [6.936, 5.71, 22.125], [7.587, 9.917, 15.883], [7.04, 0.602, 19.998], [-0.185, 5.796, 20.056], [5.242, 0.727, 19.132], [2.068, 9.924, 17.962], [0.926, 4.023, 16.346], [3.434, 7.143, 23.651], [3.437, 4.338, 23.597], [1.542, 5.065, 19.262], [8.718, 9.905, 19.46], [-0.068, 9.584, 23.595], [3.435, 5.712, 22.125], [7.224, 6.172, 15.945], [6.747, 5.926, 19.978], [6.941, 1.897, 23.666], [3.437, 0.465, 22.137], [-0.062, 4.34, 23.592], [6.137, 3.78, 13.477], [5.19, 9.552, 21.646], [1.687, 6.831, 21.827], [5.191, 3.047, 23.231], [1.69, 1.579, 21.843], [1.034, 5.173, 14.69], [5.186, 6.825, 21.834], [2.797, 4.359, 17.482], [1.684, 9.555, 21.641], [8.689, 4.304, 21.641], [1.69, 3.051, 23.227], [5.19, 1.576, 21.85], [1.578, 9.05, 19.59], [6.807, 8.113, 15.936], [8.687, 1.58, 21.845], [6.938, 0.462, 22.138], [0.672, 5.675, 17.532], [1.34, 1.96, 16.802], [5.789, 5.876, 14.285], [1.686, 8.295, 23.22], [3.518, 5.311, 19.899], [5.246, 7.649, 19.52], [-0.064, 5.714, 22.119], [6.941, 4.338, 23.599], [8.681, 9.554, 21.644], [8.533, 6.713, 19.495], [4.556, 4.525, 18.327], [-0.063, 7.144, 23.647], [0.803, 3.308, 19.161], [9.482, 9.364, 15.299], [-0.28, 7.505, 16.65], [4.505, 3.304, 12.555], [3.511, 5.986, 13.024], [8.836, 3.092, 19.473], [2.465, 4.054, 12.921], [6.044, 1.197, 17.152], [8.371, 10.277, 17.622], [3.678, 8.543, 16.716], [8.166, 1.396, 15.278], [9.577, 5.019, 13.487], [5.371, 0.627, 12.19], [5.526, 2.692, 15.165], [1.891, 7.268, 13.968], [0.569, 8.769, 13.255], [2.025, 1.59, 18.842], [8.387, 6.446, 17.602]]}, "run_times": ["melt and quench of 2 cells with the learned potential PET-MAD, 64 runs (162 atoms): 1,993 to 5,493 s each on 4 vCPUs (AMD EPYC, Intel Xeon).", "r²SCAN relaxation, 126 runs (162 atoms): 98 to 1,571 s each on 16 vCPUs (AMD EPYC, Intel Xeon).", "HSE06 single point, 3 runs (162 atoms): 834 to 1,563 s each on 16 vCPUs (Intel Xeon)."]}